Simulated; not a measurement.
{"formula": "K2LiBO3", "space_group": "C2", "property": "band gap under pressure", "method": {"name": "r²SCAN, from cells of slightly less and more volume with the shape and atoms relaxed, at 0 K", "program": "dft", "known_error": "In our tests of r²SCAN on nine mostly stiff crystals without moments, the gap's dE/d ln V was on average 1.0 eV from the measured one and its dE/dP 7 meV per GPa, though a soft crystal's error per GPa can be many times that."}, "notes": ["The remaining notes are on the crystal's structure and ground state.", "The gap in r²SCAN is typically 20 to 30% too narrow, by our tests."], "structure": {"cell": {"a": 8.718, "b": 6.062, "c": 7.329, "beta": 102.9}, "sites": [["K", "2a", 0, 0, 0], ["K", "2b", 0, 0.1625, 0.5], ["K", "4c", 0.1741, 0.6646, 0.6764], ["Li", "4c", 0.1354, 0.4066, 0.9687], ["B", "4c", 0.1477, 0.6389, 0.2166], ["O", "4c", 0.0674, 0.4374, 0.2116], ["O", "4c", 0.13, 0.8072, 0.3351], ["O", "4c", 0.2409, 0.6661, 0.0856]], "relaxed_in": "r²SCAN", "starting_structure": "a measured one from the Crystallography Open Database"}, "values": {"gap_slope_with_pressure_meV_per_GPa": 142, "gap_slope_with_log_volume_eV": -6.73, "least_direct_gap_slope_with_log_volume_eV": -6.66, "hydrostatic_bulk_modulus_GPa": 47.5}, "ground_state": {"method": "r²SCAN", "program": "dft", "energy_above_hull_meV_per_atom": 0, "band_gap_eV": 4.48, "magnetic_order": "none"}, "notes_on_the_results": {"notes": ["With 2% less and more volume (steps of 0.02 in ln V), and the shape and atoms relaxed, the pressure changes by +0.99 and −0.91 GPa, which is a bulk modulus of 47.5 GPa. Each 1% of volume changes a by 0.23%, b by 0.33% and c by 0.37%, and the angles too.", "The r²SCAN gap changes by +135 meV when squeezed and by −134 meV when stretched, so dE/d ln V is −6.73 eV and dE/dP is 141.6 meV per GPa.", "The least direct gap changes by +134 meV when squeezed and by −132 meV when stretched, so its dE/d ln V is −6.66 eV and its dE/dP is 140.1 meV per GPa."]}, "run_times": {"this_property": ["r²SCAN relaxation in a fixed cell, 9 runs (14 atoms, 200 k-points): from 11 s (3 steps) to 29 s (6 steps) on 16 vCPUs (AMD EPYC), summing to 2.8 min.", "r²SCAN single point with band energies, 3 runs (14 atoms, 48 k-points, bands at 53 k-points): 19 to 23 s each on 4 vCPUs (AMD EPYC), summing to 63 s.", "Together these used 49 vCPU-minutes."]}}